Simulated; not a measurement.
{"formula": "La3Pt4Si4", "space_group": "Immm", "property": "Bader charges", "method": {"name": "r²SCAN, with Bader's analysis of the density", "program": "our DFT code", "known_error": "In our tests on over 100 crystals, our DFT code's and VASP's mean charges of an element differed by 0.01 e in the median, and by about 0.3 e at most, in perchlorates, where our DFT code's match a calculation with all the electrons."}, "notes": ["Sites are numbered by element in the order of the structure's list, and are given only where an element's atoms differ by 0.05 e or more.", "A Bader charge is not an oxidation state: in a salt it's usually smaller, and in an alloy it also counts how the atoms share the space.", "Our own script averages the atoms' charges, and gives any maximum of the density on a bond between two like atoms of a non-metal or metalloid to those atoms.", "Electrons between the atoms, as in an electride, count as an atom's unless the density has a maximum there.", "The values leave out spin–orbit coupling."], "structure": {"cell": {"a": 4.269, "b": 4.318, "c": 24.384}, "sites": [["La", "2a", 0, 0, 0], ["La", "4j", 0.5, 0, 0.1464], ["Pt", "4i", 0, 0, 0.2467], ["Pt", "4j", 0.5, 0, 0.4016], ["Si", "4i", 0, 0, 0.4503], ["Si", "4j", 0.5, 0, 0.3021]], "relaxed_in": "r²SCAN", "starting_structure": "a calculated one from the Alexandria database"}, "values": {"mean_charges_e": {"La": 1.64, "Pt": -1.46, "Si": 0.24}, "charges_of_unlike_sites_e": {"La1": 1.6, "La2": 1.66, "Pt1": -1.25, "Pt2": -1.67, "Si1": -0.28, "Si2": 0.75}, "mean_basin_volumes_Å3": {"La": 20.9, "Pt": 24.5, "Si": 16.1}}, "ground_state": {"method": "r²SCAN", "program": "our DFT code", "energy_above_hull_meV_per_atom": 21, "magnetic_order": "none"}, "run_times": {"this_property": ["Our DFT code, r²SCAN single point with Bader charges (11 atoms, 400 k-points): 52 s on 4 vCPUs (AMD EPYC)."]}}